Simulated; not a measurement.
{"formula": "Zr2NiZn3", "space_group": "P6_3/mmc", "property": "relaxed structure and formation energy", "method": {"name": "r²SCAN", "program": "dft", "known_error": "On alloys and other crystals with few anions or none in our tests, it missed measured formation enthalpies by 0.05 eV per atom and volumes by 1.5% on average. Its competing phases and elements may have used any of our builds. Put on one zero, their energies agreed within 0.13 meV per atom in nine of ten, but about one magnetic run in fifty ended in another state."}, "notes": ["A learned potential took the relaxation's first steps, and DFT finished it. No distortion of lower symmetry was looked for, except any that an order of spins or orbitals brings, so the crystal may be unstable against one.", "The hull is built from a list of measured and predicted phases of these elements, in the same method. Most of those were relaxed by a learned potential and then loosely by DFT, which in a few left the potential's cell as it was.", "In our tests the cohesive energies of 22 transition metals missed by 0.4 eV per atom on average, and a compound carries its elements' errors in proportion.", "The states at the Fermi level are averaged over about 0.1 eV.", "The formation energy is relative to ω-Zr (lower in r²SCAN than its usual form), ferromagnetic fcc Ni and hcp Zn.", "Our list of phases has no other structure of this formula, so none was compared.", "r²SCAN can give a metal moments that are too large, or that the real one lacks, and can choose the wrong order."], "structure": {"cell": {"a": 5.135, "c": 8.311}, "sites": [["Zr", "4f", "1/3", "2/3", 0.0591], ["Ni", "2a", 0, 0, 0], ["Zn", "6h", 0.8344, 0.6688, 0.25]], "relaxed_in": "r²SCAN", "before_relaxation": {"source": "a calculated one from the Alexandria database", "space_group": "P6_3/mmc", "cell": {"a": 5.177, "c": 8.33}, "sites": [["Zr", "4f", "1/3", "2/3", 0.0521], ["Ni", "2a", 0, 0, 0], ["Zn", "6h", 0.8343, 0.6686, 0.25]]}}, "values": {"formation_energy_eV_per_atom": -0.352, "energy_above_hull_meV_per_atom": 59, "cohesive_energy_eV_per_atom": 3.76, "band_gap_eV": 0.0, "states_at_fermi_level_per_eV_per_atom": 0.76, "unenhanced_sommerfeld_coefficient_mJ_per_K2_per_mol_of_atoms": 1.8, "density_g_per_cm3": 7.65, "volume_Å3_per_atom": 15.82, "magnetic_order": "ferromagnetic", "kind_of_order_is_decided_in_this_method": true, "net_moment_μB_per_formula_unit": 1.96, "dimensions_of_bonding": 3, "is_polar": false, "nearest_neighbours_Å": {"Ni–Zn": 2.55, "Zr–Zn": 2.97}, "neighbours": {"Zr": "9 Zn (3 at 2.97 and 6 at 3.02 Å), 3 Ni at 3.01 Å and 4 Zr (3 at 3.12 and 1 at 3.17 Å)", "Ni": "6 Zn at 2.55 Å and 6 Zr at 3.01 Å [icosahedron]", "Zn": "2 Ni at 2.55 Å, 4 Zn (2 at 2.55 and 2 at 2.58 Å) and 6 Zr (2 at 2.97 and 4 at 3.02 Å) [icosahedron]"}, "lowest_mixture_of_other_formulas": [{"formula": "ZrZn2", "space_group": "Fd-3m", "share_of_atoms": 0.5, "formation_energy_eV_per_atom": -0.374, "structure_is_from": "the Materials Project"}, {"formula": "ZrNiZn", "space_group": "P-62m", "share_of_atoms": 0.5, "formation_energy_eV_per_atom": -0.448, "structure_is_from": "OQMD"}], "energy_above_that_mixture_meV_per_atom": 59}, "run_times": {"relaxation_and_ground_state": ["The learned potential PET-OMat, first guess at the structure, which DFT may not use (12 atoms): 11 s on 4 vCPUs (Intel Xeon).", "r²SCAN single point, 7 runs (12 atoms): from 11 s (245 k-points, light settings) to 34 s (864 k-points) on 4 vCPUs (Intel Xeon), summing to 2.5 min.", "r²SCAN single point, 9 runs (spin-polarised): from 17 s (12 atoms, 600 k-points) to 2.4 min (48 atoms, 216 k-points) on 16 vCPUs (AMD EPYC), summing to 6.0 min.", "r²SCAN relaxation, 6 runs: from 10 s (12 atoms, 320 k-points, 5 steps) to 2.0 min (48 atoms, 54 k-points, spin-polarised, 6 steps) on 16 vCPUs (AMD EPYC), summing to 6.3 min.", "r²SCAN single point (12 atoms, 245 k-points, spin-polarised, light settings): 73 s on 4 vCPUs (Intel Xeon).", "r²SCAN relaxation (24 atoms, 108 k-points, spin-polarised, 6 steps): 4.4 min on 16 vCPUs (AMD EPYC).", "r²SCAN single point with band energies (12 atoms, 864 k-points, bands at 125 k-points, spin-polarised): 27 s on 16 vCPUs (AMD EPYC).", "Together these used 4.8 vCPU-hours."]}}